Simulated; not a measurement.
{"formula": "LiPbPaS4", "space_group": "Imma", "property": "orbital make-up of the electronic states", "method": {"name": "r²SCAN+rVV10, with Löwdin's projections of the states", "program": "our DFT code", "known_error": "In our tests on 61 crystals, our DFT code and VASP agreed within 0.05 eV on a centre and 1 point on a share nine times in ten, but another choice of orbitals often changes a share by 10 to 60% of itself, and typically moves a centre by 0.1 eV, or by 0.3 for an early metal's d and 0.7 for a metal's p."}, "notes": ["Our DFT code projects the states on free atoms' orbitals, made orthogonal by Löwdin's method, and our own script averages over energy, so counts and shares are approximate.", "A shell's centre is the mean energy of the middle 80% of its filled states, over all its element's atoms, and its marks are the means around their 10% and 90% points. Its count includes its share of the bonds, so a formally empty shell has one too.", "Energies are from the valence-band top, and states are counted down to −12 eV, or −17 for Pb 6s, Pb 6p, Pa 6d and S 3p. A shell may have gaps between its marks, so its centre is a mean and needn't be a level. Weight in a distant band can pull a mark far out, and the centre too.", "In reality the 5f states of Pa are much changed by spin–orbit coupling and by correlation, which are left out, so their figures are only a rough guide.", "The shares of the highest filled and the lowest empty state are means over any states that are degenerate with them. Those within 0.3 eV can differ, since a flatter band nearby can outweigh that state.", "The rest of the states lies in shells that aren't named, such as most elements' outer s, or in no orbital, as between the atoms. Most metals' empty p shells aren't projected on, so their neighbours' counts and shares take in part of that weight.", "The d shell of Pa is wide enough to take in part of the neighbours' states, so its weight in the filled states can be too high.", "These states are calculated without spin–orbit coupling, which would split Pb 6p.", "The remaining notes are on the crystal's structure and ground state.", "Few compounds of Pa have been made, so a missing competing phase is likelier than usual.", "Without spin–orbit coupling, the gap in r²SCAN+rVV10 of a compound of Pb, Bi or Po can be far wider than the real one, as it is in PbTe and Bi₂Te₃.", "With spin–orbit coupling a gap in r²SCAN+rVV10 is usually too narrow, so it needn't be nearer the real one than the gap without."], "structure": {"cell": {"a": 7.831, "b": 8.128, "c": 11.684}, "sites": [["Li", "4e", 0, 0.25, 0.6433], ["Pb", "4c", 0.25, 0.25, 0.25], ["Pa", "4a", 0, 0, 0], ["S", "8h", 0, 0.011, 0.7799], ["S", "8i", 0.2281, 0.25, 0.9999]], "relaxed_in": "r²SCAN+rVV10", "starting_structure": "a calculated one from the Alexandria database"}, "values": {"filled_shells": {"Pb 6s": {"electrons_per_atom": 1.9, "centre_eV": -6.13, "lower_mark_eV": -9.1, "upper_mark_eV": -0.4}, "Pb 6p": {"electrons_per_atom": 1.5, "centre_eV": null, "lower_mark_eV": null, "upper_mark_eV": -1.6}, "Pa 6d": {"electrons_per_atom": 2.7, "centre_eV": null, "lower_mark_eV": null, "upper_mark_eV": -1.4}, "Pa 5f": {"electrons_per_atom": 1.6, "centre_eV": -1.54, "lower_mark_eV": -3.7, "upper_mark_eV": -0.5}, "S 3p": {"electrons_per_atom": 4.5, "centre_eV": -2.12, "lower_mark_eV": -3.5, "upper_mark_eV": -0.9}}, "shares_within_0.3_eV_of_the_valence_band_top_percent": {"S 3p": 57, "Pb 6s": 19, "Pa 5f": 15, "Pa 6d": 6, "Pb 6p": 1, "the rest": 2}, "shares_within_0.3_eV_of_the_conduction_band_bottom_percent": {"Pa 5f": 94, "S 3p": 2, "Pa 6d": 2, "the rest": 1}, "shares_of_the_highest_filled_state_percent": {"S 3p": 58, "Pa 5f": 20, "Pb 6s": 20, "the rest": 2}, "shares_of_the_lowest_empty_state_percent": {"Pa 5f": 95, "Pb 6p": 2, "S 3p": 1, "the rest": 3}}, "ground_state": {"method": "r²SCAN+rVV10", "program": "our DFT code", "energy_above_hull_meV_per_atom": 50, "magnetic_order": "none"}, "notes_on_the_results": {"notes": ["Part of Pb 6p lies far down, among the s bands, which pull its lower mark down to −11.7 eV, and can pull its centre too, which comes out at −3.90 eV, so neither is given as a value.", "Part of Pa 6d lies far down, among the s bands, which pull its lower mark down to −12.1 eV, and can pull its centre too, which comes out at −4.51 eV, so neither is given as a value."]}, "run_times": {"this_property": ["Our DFT code, r²SCAN+rVV10 single point with density of states (14 atoms, 4×4×4 k-mesh, 9×9×9 k-mesh for the density of states): 50 s on 16 vCPUs (Intel Xeon)."]}}